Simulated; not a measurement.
{"formula": "LaMg2Cu2", "space_group": "C2/m", "property": "relaxed structure and formation energy", "method": {"name": "r²SCAN", "program": "dft", "known_error": "On alloys and other crystals with few anions or none in our tests, it missed measured formation enthalpies by 0.05 eV per atom and volumes by 1.5% on average. Its competing phases and elements may have used one too. Put on one zero, their energies agreed within 0.13 meV per atom in nine of ten, but about one magnetic run in fifty ended in another state."}, "notes": ["A learned potential took the relaxation's first steps, and DFT finished it. No distortion of lower symmetry was looked for, except any that an order of spins or orbitals brings, so the crystal may be unstable against one.", "The hull is built from a list of measured and predicted phases of these elements, in the same method. Most of those were relaxed by a learned potential and then loosely by DFT, which in a few left the potential's cell as it was.", "In our tests the cohesive energies of 22 transition metals missed by 0.4 eV per atom on average, and a compound carries its elements' errors in proportion.", "The states at the Fermi level are averaged over about 0.1 eV.", "The formation energy is relative to double hcp La, hcp Mg and fcc Cu.", "Our list of phases has no other structure of this formula, so none was compared."], "structure": {"cell": {"a": 10.212, "b": 4.167, "c": 5.239, "beta": 102.59}, "sites": [["La", "2a", 0, 0, 0], ["Mg", "4i", 0.3453, 0, 0.4211], ["Cu", "4i", 0.2746, 0, 0.8865]], "relaxed_in": "r²SCAN", "before_relaxation": {"source": "a calculated one from the Alexandria database", "space_group": "C2/m", "cell": {"a": 10.23, "b": 4.201, "c": 5.252, "beta": 103.08}, "sites": [["La", "2a", 0, 0, 0], ["Mg", "4i", 0.3465, 0, 0.4213], ["Cu", "4i", 0.2754, 0, 0.8847]]}}, "values": {"formation_energy_eV_per_atom": -0.153, "energy_above_hull_meV_per_atom": 13, "cohesive_energy_eV_per_atom": 3.18, "band_gap_eV": 0.0, "states_at_fermi_level_per_eV_per_atom": 0.49, "unenhanced_sommerfeld_coefficient_mJ_per_K2_per_mol_of_atoms": 1.14, "density_g_per_cm3": 4.8, "volume_Å3_per_atom": 21.76, "magnetic_order": "none", "dimensions_of_bonding": 3, "is_polar": false, "nearest_neighbours_Å": {"Cu–Cu": 2.5, "Mg–Cu": 2.69, "La–Cu": 2.99}, "neighbours": {"La": "6 Cu (2 at 2.99 and 4 at 3.07 Å) and 10 Mg (4 at 3.64 and 6 at 3.73 Å)", "Mg": "4 Cu (1 at 2.69, 1 at 2.74 and 2 at 2.75 Å), 3 Mg (2 at 3.08 and 1 at 3.09 Å) and 5 La (2 at 3.64 and 3 at 3.73 Å)", "Cu": "2 Cu at 2.50 Å, 4 Mg (1 at 2.69, 1 at 2.74 and 2 at 2.75 Å) and 3 La (1 at 2.99 and 2 at 3.07 Å)"}, "lowest_mixture_of_other_formulas": [{"formula": "LaMg2Cu", "space_group": "Cmcm", "share_of_atoms": 0.667, "formation_energy_eV_per_atom": -0.171, "structure_is_from": "OQMD"}, {"formula": "LaMgCu5", "space_group": "Pnma", "share_of_atoms": 0.233, "formation_energy_eV_per_atom": -0.171, "structure_is_from": "Alexandria"}, {"formula": "MgCu2", "space_group": "Fd-3m", "share_of_atoms": 0.1, "formation_energy_eV_per_atom": -0.126, "structure_is_from": "the Materials Project"}], "energy_above_that_mixture_meV_per_atom": 13}, "notes_on_the_results": {"notes": ["The relaxed crystal is itself among the listed phases, one from Alexandria.", "No lower state came from starting with parallel or opposed spins."]}, "run_times": {"relaxation_and_ground_state": ["The learned potential PET-MAD, first guess at the structure, which DFT may not use (5 atoms): 14 s on 4 vCPUs (Intel Xeon).", "r²SCAN single point, 8 runs (5 atoms): from 8 s (324 k-points, light settings) to 19 s (360 k-points, spin-polarised, light settings) on 4 vCPUs (AMD EPYC), summing to 1.8 min.", "r²SCAN single point, 4 runs (10 atoms, spin-polarised, light settings): from 11 s (162 k-points) to 18 s (192 k-points) on 16 vCPUs (AMD EPYC), summing to 57 s.", "r²SCAN relaxation (5 atoms, 360 k-points, 5 steps): 8 s on 16 vCPUs (AMD EPYC).", "r²SCAN single point with band energies (5 atoms, 480 k-points, bands at 596 k-points): 9 s on 16 vCPUs (AMD EPYC).", "Together these used 28 vCPU-minutes."]}}